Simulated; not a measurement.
{"formula": "Cs3TmSc2Te6", "space_group": "C2/m", "property": "effective masses", "method": {"name": "r²SCAN+rVV10 without spin–orbit coupling or phonons, as the bare bands' conductivity masses, averaged over each edge's carriers at 300 K", "program": "Our DFT code and BoltzTraP2 26.3.1", "known_error": "We have no test with 4f electrons in the core, and in our tests against HSE06 with spin–orbit coupling, r²SCAN's mean masses were 8% off for the electrons of 12 semiconductors and 13% off for the holes of nine, which were mostly too light."}, "notes": ["A carrier's mass is the harmonic mean over directions.", "The distance to the next band is the least at one k-point, among the states within 0.1 eV of the edge.", "Spin–orbit coupling on its heavy atoms can change the masses markedly.", "Real 4f levels, which are left out, can lie within the gap, and then take the place of a band edge.", "Coordinates of k are in the reciprocal axes of the conventional cell.", "The remaining notes are on the crystal's structure and ground state.", "Tm is calculated as trivalent, with its 4f electrons held in the core, so their moment and levels are left out. Its PAW file is pslibrary's, regenerated with an added f projector that was set by agreement with VASP.", "Tm's empty 4f level may really lie below the conduction band, and narrow the gap.", "The gap in r²SCAN+rVV10 is typically 20 to 30% too narrow, by our tests.", "With spin–orbit coupling a gap in r²SCAN+rVV10 is usually too narrow, so it needn't be nearer the real one than the gap without.", "The ground state's values with spin–orbit coupling are our DFT code's without it, plus the changes that VASP finds in r²SCAN, since our DFT code can't add it with our PAW files that hold 4f electrons in the core."], "caution": "Some of these results are doubtful; see the notes after them.", "values": {"electron_mass_mₑ": 0.56, "electron_masses_by_direction_mₑ": {"along a": 0.5, "along b": 0.5, "normal to the ab plane": 0.76}, "electron_density_of_states_mass_mₑ": 1.5, "effective_density_of_conduction_states_at_300_K_per_cm3": 4.4e+19, "conduction_bottom_at": "zone-boundary point k = (0.5, 0.5, −0.5)", "distance_to_the_next_conduction_band_eV": 0.17, "hole_mass_mₑ": 0.48, "hole_masses_by_direction_mₑ": {"along a": 0.34, "along b": 0.34, "normal to the ab plane": 3.0}, "hole_density_of_states_mass_mₑ": 1.0, "effective_density_of_valence_states_at_300_K_per_cm3": 2.5e+19, "valence_top_at": "Γ", "distance_to_the_next_valence_band_eV": 0.0}, "structure": {"cell": {"a": 7.551, "b": 13.077, "c": 9.159, "beta": 105.96}, "sites": [["Cs", "2a", 0, 0, 0], ["Cs", "4g", 0, 0.3364, 0], ["Tm", "2d", 0, 0.5, 0.5], ["Sc", "4h", 0, 0.167, 0.5], ["Te", "4i", 0.2198, 0, 0.6834], ["Te", "8j", 0.2322, 0.3294, 0.6848]], "relaxed_in": "r²SCAN+rVV10", "starting_structure": "a calculated one from the Alexandria database"}, "ground_state": {"method": "r²SCAN+rVV10", "program": "our DFT code", "energy_above_hull_meV_per_atom": 4, "magnetic_order_without_4f_moments": "none"}, "notes_on_the_results": {"notes": ["Two bands meet at the valence top, to within 5 meV.", "HSE06 puts the conduction bottom at zone-boundary point k = (0, 1, 0), so the electrons' masses may differ from these.", "The remaining notes are on the crystal's structure and ground state.", "The ground state's band edges weren't searched for again with spin–orbit coupling, so its gap with that may be too wide."]}, "run_times": {"this_property": ["Our DFT code, r²SCAN+rVV10 single point with band energies, 6 runs (12 atoms, 3×3×3 k-mesh): from 5 s (bands at 42 k-points) to 56 s (bands at 320 k-points) on 16 vCPUs, summing to 2.8 min.", "BoltzTraP2, band interpolation and Boltzmann transport (12 atoms, 6 bands, 790 irreducible k-points): 23 s on 4 vCPUs (AMD EPYC).", "Together these used 46 vCPU-minutes."]}}